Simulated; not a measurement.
{"formula": "Rb3NaU3Se8", "space_group": "C2/m", "property": "Bader charges", "method": {"name": "r²SCAN+rVV10, with Bader's analysis of the density", "program": "our DFT code", "known_error": "In our tests on over 100 crystals, our DFT code's and VASP's mean charges of an element differed by 0.01 e in the median, and by about 0.3 e at most, in perchlorates, where our DFT code's match a calculation with all the electrons."}, "notes": ["Sites are numbered by element in the order of the structure's list, and are given only where an element's atoms differ by 0.05 e or more.", "A Bader charge is not an oxidation state: in a salt it's usually smaller, and in an alloy it also counts how the atoms share the space.", "Our own script averages the atoms' charges, and gives any maximum of the density on a bond between two like atoms of a non-metal or metalloid to those atoms.", "The values leave out spin–orbit coupling.", "The remaining notes are on the crystal's structure and ground state.", "A partly filled 5f shell has several states in r²SCAN, and a calculation can end in one that is up to 0.1 eV per atom above the lowest, with another gap and another ranking of the magnetic orders.", "The ground state's moments on uranium are the spins alone, without the orbital moments that spin–orbit coupling brings. The real moments on uranium, and their order, may be quite different, or they may vanish.", "r²SCAN puts the filled 5f levels of uranium too high and the empty ones too low, so the real gap may be much wider than r²SCAN's.", "r²SCAN+rVV10 can choose the wrong magnetic order, or give one to a crystal that really has none."], "caution": "The crystal's structure or ground state is in some doubt; see the notes after the results.", "structure": {"cell": {"a": 14.622, "b": 8.477, "c": 9.374, "beta": 122.03}, "sites": [["Rb", "2a", 0, 0, 0], ["Rb", "4e", 0.25, 0.25, 0], ["Na", "2d", 0, 0.5, 0.5], ["U", "2c", 0, 0, 0.5], ["U", "4f", 0.25, 0.25, 0.5], ["Se", "4i", 0.2337, 0, 0.6961], ["Se", "4i", 0.2606, 0, 0.3065], ["Se", "8j", 0.0229, 0.2355, 0.309]], "relaxed_in": "r²SCAN+rVV10", "starting_structure": "a calculated one from the Alexandria database"}, "values": {"mean_charges_e": {"Rb": 0.8, "Na": 0.86, "U": 1.98, "Se": -1.15}, "charges_of_unlike_sites_e": {"Se1": -1.15, "Se2": -1.19, "Se3": -1.13}, "mean_basin_volumes_Å3": {"Rb": 29.2, "Na": 9.4, "U": 21.2, "Se": 39.1}}, "ground_state": {"method": "r²SCAN+rVV10", "program": "our DFT code", "energy_above_hull_meV_per_atom": 8, "magnetic_order": "ferromagnetic", "kind_of_order_is_decided_in_this_method": false}, "notes_on_the_results": {"notes": ["The basins leave out 4% of the cell, where the density is under 0.001 electrons per bohr³.", "The remaining notes are on the crystal's structure and ground state.", "The magnetic order is undecided, since the lowest states are too close to rank with confidence."]}, "run_times": {"this_property": ["Our DFT code, r²SCAN+rVV10 single point with Bader charges (15 atoms, 84 k-points, spin-polarised): 81 s on 16 vCPUs (AMD EPYC)."]}}